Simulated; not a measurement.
{"formula": "Sc2MgIn3", "space_group": "Cmmm", "property": "Bader charges", "method": {"name": "r²SCAN, with Bader's analysis of the density", "program": "our DFT code", "known_error": "In our tests on over 100 crystals, our DFT code's and VASP's mean charges of an element differed by 0.01 e in the median, and by about 0.3 e at most, in perchlorates, where our DFT code's match a calculation with all the electrons."}, "notes": ["Sites are numbered by element in the order of the structure's list, and are given only where an element's atoms differ by 0.05 e or more.", "A Bader charge is not an oxidation state: in a salt it's usually smaller, and in an alloy it also counts how the atoms share the space.", "Our own script averages the atoms' charges, and gives any maximum of the density on a bond between two like atoms of a non-metal or metalloid to those atoms.", "Electrons between the atoms, as in an electride, count as an atom's unless the density has a maximum there."], "values": {"mean_charges_e": {"Sc": 1.31, "Mg": 1.36, "In": -1.32}, "charges_of_unlike_sites_e": {"In1": -1.29, "In2": -1.34}, "mean_basin_volumes_Å3": {"Sc": 13.8, "Mg": 8.1, "In": 32.5}}, "structure": {"cell": {"a": 4.312, "b": 13.918, "c": 4.442}, "sites": [["Sc", "4i", 0, 0.34, 0], ["Mg", "2c", 0.5, 0, 0.5], ["In", "2a", 0, 0, 0], ["In", "4j", 0, 0.1696, 0.5]], "relaxed_in": "r²SCAN", "starting_structure": "a calculated one from the Alexandria database"}, "ground_state": {"method": "r²SCAN", "program": "our DFT code", "energy_above_hull_meV_per_atom": 39, "magnetic_order": "none"}, "run_times": {"this_property": ["Our DFT code, r²SCAN single point with Bader charges (6 atoms, 672 k-points): 25 s on 4 vCPUs (AMD EPYC)."]}}